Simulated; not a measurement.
{"step": "CH3CH2C(C)O* → CH3CHC(C)O* + H*", "face": "Mo(321)", "about": "Part of a network of reactions for the thermal atomic layer deposition of Mo on itself. The slab was cut from the crystal at rev-vdW-DF2's lattice (a = 3.149 Å), and is 8.2 Å thick, with its lowest 45% of atoms held. It has narrow (110) terraces, between close-packed steps. In rev-vdW-DF2's tests of this slab with Cl, CO and an adatom, a finer k-mesh than the energies' moved an energy of adsorption by up to 0.02 eV (0.9%), a wider cell (where the site was the same) by 0.010 eV (0.5%), and more held layers by 0.007 eV (0.4%), where the percentages are of those energies' mean size.", "method": "Plane-wave PAW DFT in our DFT code. rev-vdW-DF2 made the structures and vibrations, from starts that learned potentials proposed, and r²SCAN+rVV10, optB88-vdW and RPBE are single points on those structures. optB88-vdW is close kin to rev-vdW-DF2, so their agreement shows little, and RPBE has no dispersion, so it binds large fragments too weakly. A star marks what is adsorbed. Each fragment is alone in its cell on a clean face, where a film that grows is crowded and rough. Energies are electronic, with no zero-point energy unless they say so. The slab is Mo66, with its lowest 30 atoms held, in a cell of 1.11 nm² by 25 Å, with a dipole correction. Its k-mesh is 2×2 shifted for structures and 3×3 for energies, which are extrapolated from a Gaussian smearing of 0.2 eV. Each energy had a search for lower electronic states. rev-vdW-DF2's also tested for a magnet, and the other methods have spin only where it found one. Wavenumbers are with the slab held still, so by the reduced mass the stretch of a bond to one of its atoms is too low, by up to about half where that atom is much the lighter. Reactants and products are each at their lowest found, and apart, from runs that aren't among those timed here. Atoms count as bonded within 1.22 times the sum of their covalent radii plus 0.1 Å, and hollows of different stacking aren't told apart.", "search": "The learned potential PET-MAD began 18 scans and 40 guesses with the bonds half made, and refined the lowest, which it also tried at 24 other places. Another learned potential climbed from 32 copies of the lowest tops. DFT tried 3 of the lowest paths, and a lower one may exist. Moves between sites and conformers are taken to be faster than the step. One calculator jumped between all these structures, which is the likely cause of any warning on its trajectory's energy.", "known_errors": ["Against 15 barriers of small molecules on Ru, Rh, Ir and NiAl, derived from measurements (three are those of functionals that match molecular beams, one of them RPBE), the mean absolute error was 0.41 eV (46% of the mean size) in rev-vdW-DF2, 0.50 (55%) in r²SCAN+rVV10, 0.35 (39%) in optB88-vdW and 0.16 (18%) in RPBE. On average rev-vdW-DF2 put the 7 from the gas 0.56 eV (77%) too low, the 5 splittings on the surface 0.29 eV (31%) too low and the 3 recombinations 0.28 eV (22%) too high. In rev-vdW-DF2, 29 differences between them of over 0.2 eV (0.87 on average) were 58% off, and 86% had the right sign. So rev-vdW-DF2 missed our pass mark (0.2 eV and 25%, with differences under 50% off and 85% right in sign). RPBE met it. Trends between faces are barely tested. No measured case had a halogen, a precursor or a large ligand, or was on Mo or a silicide.", "A random 162 steps were searched again on PET-MAD alone, about three times as hard and from another seed. In rev-vdW-DF2 its top was over 0.1 eV lower (about 14% of a typical barrier) in 24, and that much higher in 11. Only 10 of the lower ones were converged saddles that lead to the products, and those were at most 0.5 eV lower.", "As a test of the program alone, VASP made r²SCAN+rVV10 single points on the same structures for 1099 steps of smaller fragments without spin. Its barriers differed from our DFT code's by a mean 0.004 eV (0.6% of their mean size), and by at most 0.03."], "outcome": "The top is a saddle that was converged on DFT's forces, with a negative curvature along its mode. DFT relaxations from its two sides gave the structures before and after it. Those could stop at 0.05 eV/Å, so either may be a shelf and no true minimum.", "top_above_the_reactants_eV": {"rev-vdW-DF2": 0.54, "r²SCAN+rVV10": 0.53, "optB88-vdW": 0.59, "RPBE": 0.71, "range": "0.18 eV, 30% of their mean size (0.06 eV without RPBE)"}, "reaction_energy_eV": {"rev-vdW-DF2": -0.24, "r²SCAN+rVV10": -0.33, "optB88-vdW": -0.2, "RPBE": 0.04, "range": "0.37 eV, 183% of their mean size (0.13 eV without RPBE)", "signs": "differ, but only by RPBE's"}, "rates": {"about": "By transition-state theory, at kT/h over the highest in free energy of the top and the two sides, with no tunnelling, diffusion or count of equivalent paths. Where two fragments meet, a constant is per site, and is to be multiplied by both coverages. The adsorbate's atoms vibrate harmonically on a rigid slab, with imaginary modes and those under 50 cm⁻¹ raised to that, which understates the entropy of what is loosely bound.", "°C": [200, 300, 400], "forward": {"rev-vdW-DF2_zero_point_change_to_the_top_eV": -0.16, "rev-vdW-DF2_prefactor_over_the_top_at_300_°C_per_s": "4.0e+12", "log10_rate_constant_per_s": {"rev-vdW-DF2": [8.5, 9.3, 9.8], "r²SCAN+rVV10": [8.6, 9.3, 9.9], "optB88-vdW": [8.0, 8.8, 9.5], "RPBE": [6.7, 7.8, 8.5], "range": [1.9, 1.5, 1.4], "range_without_RPBE": [0.6, 0.5, 0.4]}}, "backward": {"rev-vdW-DF2_zero_point_change_to_the_top_eV": 0.0, "rev-vdW-DF2_prefactor_over_the_top_at_300_°C_per_s": "2.6e+13", "log10_rate_constant_per_s": {"rev-vdW-DF2": [5.0, 6.5, 7.6], "r²SCAN+rVV10": [4.2, 5.9, 7.0], "optB88-vdW": [5.0, 6.5, 7.6], "RPBE": [6.2, 7.5, 8.4], "range": [2.0, 1.6, 1.4], "range_without_RPBE": [0.8, 0.6, 0.6]}}}, "in_rev-vdW-DF2": {"apart": {"CH3CH2C(C)O*": "C to 4 Mo; C to 1 Mo; O to 2 Mo", "CH3CHC(C)O*": "C to 3 Mo; C to 2 Mo; O to 1 Mo; C to 1 Mo (×2); H to 1 Mo", "H*": "H to 2 Mo"}, "along_the_path": {"before": {"eV_against_the_top_on_the_structures_mesh": -0.54, "parting_C4–H6_Å": 1.1, "bonded": "C to 4 Mo; C to 1 Mo; O to 2 Mo"}, "top": {"eV_against_the_top_on_the_structures_mesh": 0.0, "parting_C4–H6_Å": 1.47, "bonded": "C to 4 Mo; C to 1 Mo (×2); O to 1 Mo; H to 1 Mo"}, "after": {"eV_against_the_top_on_the_structures_mesh": -0.62, "parting_C4–H6_Å": 2.98, "bonded": "C to 4 Mo; C to 1 Mo (×2); O to 1 Mo; H to 3 Mo"}}, "at_the_top": {"bonds_to_the_slab_Å": {"C1–Mo(s)": [2.13, 2.15, 2.41, 2.46], "C2–Mo(s)": [2.24], "O3–Mo(s)": [1.99], "C4–Mo(s)": [2.48], "H6–Mo(s)": [1.86]}, "own_bonds_Å": {"C1–C2": 1.46, "C2–O3": 1.37, "C2–C4": 1.45, "C4–C7": 1.51}, "bader_charge_e": -1.64, "bader_charges_e": {"C1": -0.85, "C2": 0.4, "O3": -1.07, "C4": -0.06, "C7": 0.04}, "work_function_eV": {"clean": 4.45, "with_it": 4.2}, "d_band_centre_of_the_bonded_atoms_when_clean_eV": -0.19, "largest_move_of_a_slab_atom_Å": 0.27, "wavenumbers_cm-1": "819i 87 110 163 194 236 247 327 369 408 551 569 621 698 841 978 1022 1048 1081 1141 1249 1334 1355 1424 1429 1585 2928 2996 3005 3019", "structure_Å": "C1 0.00 0.00 0.23; C2 -0.66 -0.48 1.43; O3 -1.98 -0.14 1.65; C4 -0.12 -1.50 2.30; H5 -0.81 -1.75 3.12; H6 -0.12 -2.82 1.65; C7 1.34 -1.47 2.70; H8 1.66 -2.43 3.13; H9 1.98 -1.24 1.84; H10 1.49 -0.68 3.46; Mo(s) -1.23 0.35 -1.50; Mo(s) 0.85 -1.53 -1.42; Mo(s) 1.72 0.88 -0.67; Mo(s) -0.98 -2.25 0.10; Mo(s) -3.26 -0.33 0.15"}}, "run_times": ["a search for a fragment's poses with the learned potential PET-MAD (76 atoms): 670 s on 16 vCPUs (AMD EPYC).", "a search for a step's saddles with the learned potential PET-MAD (76 atoms): 744 s on 16 vCPUs (Intel Xeon).", "rev-vdW-DF2 search for a saddle and its ends in our DFT code, with the learned potential PET-MAD choosing the steps (76 atoms): 948 s on 16 vCPUs (AMD EPYC).", "rev-vdW-DF2 relaxation of a slab in our DFT code (66 atoms): 29 s on 16 vCPUs (AMD EPYC).", "rev-vdW-DF2 single point on a slab in our DFT code, with a search for lower electronic states, 3 runs (66 to 76 atoms): 16 to 426 s each on 16 vCPUs (AMD EPYC).", "r²SCAN+rVV10 single point on a slab in our DFT code, with a search for lower electronic states, 2 runs (66 to 76 atoms): 117 to 252 s each on 16 vCPUs (AMD EPYC, Intel Xeon).", "optB88-vdW single point on a slab in our DFT code, with a search for lower electronic states, 2 runs (66 to 76 atoms): 36 to 65 s each on 16 vCPUs (AMD EPYC).", "RPBE single point on a slab in our DFT code, with a search for lower electronic states, 2 runs (66 to 76 atoms): 34 to 106 s each on 16 vCPUs (AMD EPYC, Intel Xeon).", "searches for saddles and their ends with a learned potential, and not DFT (76 atoms): 24 s on one shared H100.", "rev-vdW-DF2 force constants of an adsorbate by finite differences in our DFT code, 2 runs (76 atoms): 595 to 634 s each on 16 vCPUs (AMD EPYC)."]}